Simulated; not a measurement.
{"formula": "Ba2Zn5Sn3", "space_group": "Ibam", "property": "Mössbauer parameters", "of": {"nucleus": "119Sn"}, "method": {"name": "r²SCAN", "program": "dft", "known_error": "In our tests its isomer shifts missed 27 measured ones by 0.12 mm/s on average, and its splittings were typically a quarter off, and too large for tin(II)."}, "notes": ["The parameters are for atoms at rest. Velocities are for the γ ray of 23.87 keV. The splitting has the sign of eQVzz, for the excited level's tabulated quadrupole moment Q of −132 mb (Stone, IAEA, INDC(NDS)-0833, 2021). A site's number counts its element's sites in the structure's order.", "The isomer shift is against CaSnO₃ or SnO₂, from the density at the nucleus by a straight line that is fitted to the measured shifts of 27 sites. How well it ranks similar crystals hasn't been tested.", "Spin–orbit coupling is left out, which can move the gradients at and beside Sn. In our tests it moved some heavy elements' by next to nothing, and Bi's in Bi₂Se₃ by over half.", "Where the asymmetry is near 1, the signs and Vzz's axis say little."], "structure": {"cell": {"a": 11.262, "b": 13.177, "c": 6.609}, "sites": [["Ba", "8j", 0.2454, 0.1236, 0], ["Zn", "4a", 0, 0, 0.25], ["Zn", "8g", 0, 0.2587, 0.25], ["Zn", "8j", 0.1284, 0.3683, 0], ["Sn", "4b", 0.5, 0, 0.25], ["Sn", "8j", 0.1281, 0.8701, 0]], "relaxed_in": "r²SCAN", "starting_structure": "a calculated one from the Alexandria database"}, "values": {"sites": {"Sn1": {"isomer_shift_mm_per_s": 2.14, "quadrupole_splitting_mm_per_s": 1.75, "Vzz_1e21_V_per_m2": -21.1, "asymmetry": 0.09, "Vzz_axis": "along a"}, "Sn2": {"isomer_shift_mm_per_s": 1.89, "quadrupole_splitting_mm_per_s": 0.37, "Vzz_1e21_V_per_m2": 3.87, "asymmetry": 0.98}}, "mean_isomer_shift_mm_per_s": 1.98}, "ground_state": {"method": "r²SCAN", "program": "dft", "energy_above_hull_meV_per_atom": 26, "magnetic_order": "none"}, "notes_on_the_results": {"notes": ["At Sn2, a coarser mesh of k-points changes the quadrupole splitting by 0.03 mm/s.", "At Sn2 the asymmetry is so near 1 that the quadrupole splitting and Vzz have no sign.", "By Löwdin's projections, Sn1's valence shell holds 1.60 s and 3.33 p electrons, of which the p orbital along the axis of Vzz holds 1.27 electrons, and the two across it 1.03 each on average; Sn2's valence shell holds 1.54 s and 3.61 p electrons, of which the p orbital along the axis of Vzz holds 1.22 electrons, and the two across it 1.20 each on average. These counts move charge from anions to cations, so they compare only between sites with like neighbours, and to about 0.03 electron. In our tests such counts followed large changes of a gradient, but not always those of about 10%. In a few test crystals an s electron was worth about +3.6 mm/s of shift, and a p electron −0.4."]}, "run_times": {"this_property": ["r²SCAN single point with electric field gradients, 2 runs (20 atoms): 29 s (432 k-points) and 35 s (256 k-points) on 16 vCPUs.", "r²SCAN single point (20 atoms, 256 k-points): 32 s on 16 vCPUs (AMD EPYC).", "Together these used 26 vCPU-minutes."]}}